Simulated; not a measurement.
{"formula": "SbP5O15", "space_group": "P2_1/m", "property": "orbital make-up of the electronic states", "method": {"name": "r²SCAN+rVV10, with Löwdin's projections of the states", "program": "our DFT code", "known_error": "In our tests on 61 crystals, our DFT code and VASP agreed within 0.05 eV on a centre and 1 point on a share nine times in ten, but another choice of orbitals often changes a share by 10 to 60% of itself, and typically moves a centre by 0.1 eV, or by 0.3 for an early metal's d and 0.7 for a metal's p."}, "notes": ["Our DFT code projects the states on free atoms' orbitals, made orthogonal by Löwdin's method, and our own script averages over energy, so counts and shares are approximate.", "A shell's centre is the mean energy of the middle 80% of its filled states, over all its element's atoms, and its marks are the means around their 10% and 90% points. Its count includes its share of the bonds, so a formally empty shell has one too.", "Energies are from the valence-band top, and states are counted down to −12 eV, or −17 for Sb 5s. A shell may have gaps between its marks, so its centre is a mean and needn't be a level. Weight in a distant band can pull a mark far out, and the centre too.", "The shares of the highest filled and the lowest empty state are means over any states that are degenerate with them. Those within 0.3 eV can differ, since a flatter band nearby can outweigh that state.", "The rest of the states lies in shells that aren't named, such as most elements' outer s, or in no orbital, as between the atoms.", "These states are calculated without spin–orbit coupling, which would split Sb 5p.", "The remaining notes are on the crystal's structure and ground state.", "The gap in r²SCAN+rVV10 is typically 20 to 30% too narrow, by our tests."], "caution": "Some of these results are doubtful; see the notes after them.", "values": {"filled_shells": {"Sb 5s": {"electrons_per_atom": 0.7, "centre_eV": -12.24, "lower_mark_eV": -13.9, "upper_mark_eV": -7.6}, "Sb 5p": {"electrons_per_atom": 1.1, "centre_eV": -8.71, "lower_mark_eV": -10.3, "upper_mark_eV": -5.1}, "P 3p": {"electrons_per_atom": 1.1, "centre_eV": -6.81, "lower_mark_eV": -10.5, "upper_mark_eV": -2.0}, "O 2p": {"electrons_per_atom": 4.8, "centre_eV": -4.36, "lower_mark_eV": -8.7, "upper_mark_eV": -1.1}}, "shares_within_0.3_eV_of_the_valence_band_top_percent": {"O 2p": 96, "P 3p": 1, "the rest": 2}, "shares_within_0.3_eV_of_the_conduction_band_bottom_percent": {"Sb 5s": 41, "O 2p": 24, "P 3p": 7, "the rest": 27}, "shares_of_the_highest_filled_state_percent": {"O 2p": 96, "P 3p": 1, "the rest": 2}, "shares_of_the_lowest_empty_state_percent": {"Sb 5s": 41, "O 2p": 22, "P 3p": 7, "the rest": 30}}, "structure": {"cell": {"a": 5.253, "b": 13.673, "c": 7.707, "beta": 102.21}, "sites": [["Sb", "2a", 0, 0, 0], ["P", "2e", -0.1876, 0.25, 0.5719], ["P", "4f", 0.1755, 0.582, 0.6611], ["P", "4f", 0.4906, 0.6416, 1.0107], ["O", "2e", -0.0494, 0.25, 0.7579], ["O", "2e", 0.4975, 0.25, 0.9217], ["O", "2e", 0.5297, 0.25, 0.5059], ["O", "4f", -0.0407, 0.5634, 0.7729], ["O", "4f", -0.0543, 0.1614, 0.4703], ["O", "4f", 0.2368, 0.101, -0.0608], ["O", "4f", 0.2974, 0.4962, 0.6049], ["O", "4f", 0.3038, 0.5848, 0.0991], ["O", "4f", 0.3925, 0.6461, 0.8085]], "relaxed_in": "r²SCAN+rVV10", "starting_structure": "a calculated one from the Materials Project"}, "ground_state": {"method": "r²SCAN+rVV10", "program": "our DFT code", "energy_above_hull_meV_per_atom": 96, "magnetic_order": "none"}, "notes_on_the_results": {"notes": ["What a shell has below the lowest energy that is counted, as in the 2s bands of N, O and F, is left out, so its count can be short. That limit may run through a band here, so the marks and centres of Sb 5p and P 3p may depend on it.", "The remaining notes are on the crystal's structure and ground state.", "The crystal's relaxation moved far from the starting structure."]}, "run_times": {"this_property": ["Our DFT code, r²SCAN+rVV10 single point with density of states (42 atoms, 60 k-points, 352-point k-mesh for the density of states): 92 s on 16 vCPUs (AMD EPYC)."]}}